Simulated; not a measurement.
{"formula": "Bi2S3", "space_group": "Pnma", "property": "surface energy and band edges", "of": {"face": "(1 0 1)", "termination": "S, with S at 1.24 Å beneath it as cut"}, "method": {"name": "r²SCAN+rVV10 on a slab, with HSE06 for the band edges that are marked so", "program": "our DFT code", "known_error": "In our tests on ten faces, ionisation energies were on average 0.4 eV off in HSE06 and 0.8 in r²SCAN, and up to 1.1 and 1.7 too low (MgO), and seven faces' affinities 0.3 and 0.4 eV off on average, and up to 0.9 and 1.2; the surface energy is untested."}, "notes": ["The band edges are the crystal's own, and leave out the face's states in the gap.", "Layers, chains or molecules can stay where the learned potential left them, with forces under the limit, so the outer atoms' moves are unsure.", "The cut isn't flat, but goes round some atoms.", "The slab is bare and stoichiometric. A learned potential (PET-OMat) chose its cut and starting positions, from which r²SCAN+rVV10 relaxed it, with its middle held. A reconstruction may have been missed.", "The remaining notes are on the crystal's structure and ground state.", "Without spin–orbit coupling, the gap in r²SCAN+rVV10 of a compound of Pb, Bi or Po can be far wider than the real one, as it is in PbTe and Bi₂Te₃.", "With spin–orbit coupling a gap in r²SCAN+rVV10 is usually too narrow, so it needn't be nearer the real one than the gap without."], "caution": "Some of these results are doubtful; see the notes after them.", "structure": {"cell": {"a": 11.361, "b": 3.987, "c": 11.076}, "sites": [["Bi", "4c", 0.0132, 0.25, 0.1742], ["Bi", "4c", 0.3393, 0.25, 0.9672], ["S", "4c", 0.0491, 0.25, 0.6286], ["S", "4c", 0.2141, 0.25, 0.3067], ["S", "4c", 0.3784, 0.25, 0.5573]], "relaxed_in": "r²SCAN+rVV10", "starting_structure": "a measured one from the Crystallography Open Database", "slab": {"atoms": 120, "thickness_A": 23.8, "surface_cell": {"a": 7.97, "b": 15.87, "gamma": 90.0}}}, "values": {"surface_energy_J_per_m2": 0.37, "ionisation_energy_eV": 6.32, "electron_affinity_eV": 4.71, "ionisation_energy_hse06_eV": 6.58, "electron_affinity_hse06_eV": 4.6, "gap_at_face_eV": 1.34, "filled_surface_states_above_valence_top_eV": 0.27, "tensile_surface_stress_averaged_over_directions_N_per_m": 0.3, "outer_atoms_move_out_from_slab_middle_A": {"S": -1.1}}, "ground_state": {"method": "r²SCAN+rVV10", "program": "our DFT code", "energy_above_hull_meV_per_atom": 0, "magnetic_order": "none"}, "notes_on_the_results": {"notes": ["Relaxing moves S atoms by up to 2.2 Å, so the values are of a face that has rearranged, and may no longer end as it was cut.", "The cut breaks 6.3 Bi–S (2.99 Å) bonds per nm², besides 9.5 Bi–S (3.33 to 3.40 Å) contacts, for the two new faces together.", "The values leave out spin–orbit coupling, which takes the crystal's gap from 1.60 to 1.13 eV, and can move both band edges.", "The remaining notes are on the crystal's structure and ground state.", "Only estimates put some other structures of this formula higher, so one may still be lower. They rest partly on a stored DFT result in ABINIT's r²SCAN, shifted by a fit to the scale of our DFT code's r²SCAN+rVV10, and partly on a structure that a learned potential relaxed, and DFT didn't."]}, "run_times": {"this_property": ["The learned potential PET-OMat, first guess at the structure, which DFT may not use (20 atoms): 12 s on 4 vCPUs (AMD EPYC).", "The learned potential PET-OMat, screening and relaxations of candidate slabs, 3 runs (at most 128 atoms): from 72 s (1 face) to 4.8 min (13 faces) on 16 vCPUs, summing to 7.9 min.", "Our DFT code, r²SCAN+rVV10 relaxation in a fixed cell, 6 runs (cell with vacuum): from 1.9 min (20 atoms, 10 k-points, 4 steps) to 34 min (120 atoms, 6 k-points, 7 steps) on 16 vCPUs, summing to 94 min.", "Our DFT code, r²SCAN+rVV10 single point, 4 runs (20 atoms): from 42 s (36 k-points) to 1.8 min (12 k-points, cell with vacuum) on 4 vCPUs (Intel Xeon), summing to 4.5 min.", "Our DFT code, r²SCAN+rVV10 single point, 8 runs: from 18 s (40 atoms, 24 k-points) to 4.4 min (120 atoms, 6 k-points, cell with vacuum) on 16 vCPUs, summing to 18 min.", "Our DFT code, r²SCAN+rVV10 single point with band energies, 3 runs (cell with vacuum): from 3.1 min (40 atoms, 12 k-points, bands at 21 k-points) to 13 min (120 atoms, 6 k-points, bands at 14 k-points) on 16 vCPUs (AMD EPYC), summing to 23 min.", "Our DFT code, r²SCAN+rVV10 single point with band energies (20 atoms, 24 k-points, bands at 1 k-point): 41 s on 4 vCPUs (Intel Xeon).", "Our DFT code, HSE06 single point with band energies (20 atoms, 24 k-points, bands at 5 k-points): 3.1 min on 32 vCPUs (AMD EPYC).", "Our DFT code, HSE06 single point (20 atoms, 8 k-points, cell with vacuum): 5.2 min on 16 vCPUs (Intel Xeon).", "Our DFT code, HSE06 single point, 2 runs (cell with vacuum): 13 min (60 atoms, 4 k-points) and 16 min (80 atoms, 2 k-points) on 32 vCPUs (AMD EPYC).", "Together these used 57 vCPU-hours.", "These runs were for 3 cuts of its faces together."]}}